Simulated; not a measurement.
{"formula": "NbO2Br", "space_group": "Pnma", "property": "band gap", "method": {"name": "HSE06, without phonons or spin–orbit coupling, but for the values that name the coupling", "program": "dft", "known_error": "In our tests on 25 oxides of early transition metals to which it gave 2 to 4 eV, HSE06 missed the measured gap, mostly an edge of absorption, by 0.4 eV on average, and was usually too wide."}, "notes": ["HSE06's band edges were sought on its k-mesh, at points where the ground state's bands lie at or near their edges, and where its own levels pointed to a narrower gap. So a place that symmetry doesn't fix is usually taken from those bands, and is only rough.", "Coordinates of k are in the reciprocal axes of the conventional cell."], "values": {"band_gap_eV": 2.72, "gap_type": "indirect", "valence_top_at": "near k = (0, 0.33, 0)", "conduction_bottom_at": "Γ", "least_direct_gap_eV": 2.83, "least_direct_gap_at": "Γ", "band_gap_with_spin_orbit_eV": 2.7}, "structure": {"cell": {"a": 19.38, "b": 3.678, "c": 3.883}, "sites": [["Nb", "4c", 0.0734, 0.25, 0.0374], ["O", "4c", 0.0814, 0.25, 0.4982], ["O", "4c", 0.4663, 0.25, 0.4846], ["Br", "4c", 0.3205, 0.25, 0.4943]], "relaxed_in": "r²SCAN+rVV10", "starting_structure": "a calculated one, made by putting other elements into a structure from the Materials Project or the Crystallography Open Database and relaxing it with the learned potential PET-OMat"}, "ground_state": {"method": "r²SCAN+rVV10", "program": "dft", "energy_above_hull_meV_per_atom": 0, "band_gap_eV": 1.97, "magnetic_order": "none"}, "notes_on_the_results": {"notes": ["The gap with spin–orbit coupling is HSE06's, less the 0.02 eV that the coupling takes from the gap in r²SCAN on this structure."]}, "run_times": {"this_property": ["HSE06 single point with band energies (16 atoms, 30 k-points, bands at 7 k-points): 16 s on 16 vCPUs (Intel Xeon).", "r²SCAN single point, 2 runs (16 atoms): 7 s (30 k-points) and 12 s (160 k-points) on 4 vCPUs.", "r²SCAN single point with band energies (16 atoms, 30 k-points, bands at 66 k-points): 9 s on 16 vCPUs (Intel Xeon).", "r²SCAN single point with band energies (16 atoms, 30 k-points, bands at 12 k-points): 9 s on 4 vCPUs (Intel Xeon).", "r²SCAN+SOC single point with band energies (16 atoms, 30 k-points, with a search for the band edges over many further k-points): 15 s on 16 vCPUs (Intel Xeon).", "Together these used 13 vCPU-minutes.", "Of these, the runs added for a study of the band edges with spin–orbit coupling (methods run: r²SCAN, r²SCAN+SOC) used 8.3 vCPU-minutes.", "A calculation may also rest on runs that weren't added for it."]}}